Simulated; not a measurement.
{"formula": "KF", "space_group": "Fm-3m", "property": "sound speeds, the Debye temperature, and rough estimates of the thermal conductivity", "method": {"name": "Christoffel's equation for sound, starting from the crystal as relaxed in rev-vdW-DF2", "program": "VASP 6.6.1", "run_in": "rev-vdW-DF2", "by_quantity": ["Debye temperature, longitudinal speed of sound, transverse speed of sound: rev-vdW-DF2, from the elastic constants"], "in_general": "The elastic constants, from strained cells in the ground state's own method, give the speeds and the Debye temperature. Cahill's model gives the conductivity of a glass, and Slack's formula a rough one for the crystal, with no scattering calculated and the anharmonicity guessed from Poisson's ratio. In our test on 51 measured crystals, with r²SCAN's elastic constants, Slack's was typically off by a factor of 2.6, either way. The ground state's own program gives the stresses. Our own scripts fit the elastic constants to them, and apply the published formulas."}, "structure": {"cell": {"a": 5.335}, "sites": [["K", "4a", 0, 0, 0], ["F", "4b", 0.5, 0.5, 0.5]], "relaxed_in": "rev-vdW-DF2", "starting_structure": "a measured one from the Crystallography Open Database"}, "values": {"longitudinal_sound_speed_of_a_polycrystal_in_km/s": 4.76, "shear_sound_speed_of_a_polycrystal_in_km/s": 2.69, "Debye_mean_of_the_sound_speeds_in_km/s": 2.94, "highest_sound_speed_in_any_direction_in_km/s": 5.38, "lowest_sound_speed_in_any_direction_in_km/s": 2.26, "acoustic_impedance_of_a_polycrystal_in_MRayl": 12.1, "Debye_temperature_from_the_elastic_constants_in_K": 328, "least_lattice_thermal_conductivity_at_300_K_by_Cahill's_model_in_W/(m_K)": 0.73, "lattice_thermal_conductivity_at_300_K_by_Slack's_formula_in_W/(m_K)": 7.4}, "notes_on_the_results": {"notes": ["Sound, from the elastic constants by VASP's rev-vdW-DF2: in a polycrystal 4.76 km/s lengthwise and 2.69 in shear, from a bulk modulus of 33.0 GPa, a shear modulus of 18.4 GPa and a density of 2.54 g/cm³. Its acoustic impedance is 12.1 MRayl.", "The three waves' speeds in km/s are 5.38, 2.26 and 2.26 along a. Over all directions they range from 2.26 to 5.38.", "Debye temperature: 328 K, from a mean speed of 2.94 km/s, which is over the single crystal's directions and weights the slowest waves most.", "Cahill's model gives 0.73 W/(m K) at 300 K for the conductivity that its lattice would have as a glass, which is roughly the least that it could have.", "Slack's formula gives 7.4 W/(m K) at 300 K, for 2 atoms in the primitive cell and a Grüneisen parameter of 1.57, which is only guessed from Poisson's ratio, 0.26. No scattering of phonons was calculated."]}, "run_times": {"this_calculation": ["The learned potential PET-OMat, finite-difference Hessian to precondition DFT's relaxation, 2 runs (2 atoms): 1 s each on 4 vCPUs (AMD EPYC).", "VASP, rev-vdW-DF2 relaxation in a fixed cell for the elastic constants, 2 runs (2 atoms, 8×8×8 k-mesh, 1 step): 17 to 20 s each on 16 vCPUs (AMD EPYC).", "Together these used 10 vCPU-minutes."]}}